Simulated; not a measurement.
{"formula": "ZrTa14W", "space_group": "Cmmm", "property": "relaxed structure and formation energy", "method": {"name": "r²SCAN", "program": "dft", "known_error": "On alloys and other crystals with few anions or none in our tests, it missed measured formation enthalpies by 0.05 eV per atom and volumes by 1.5% on average. Its competing phases and elements may have used any of our builds. Put on one zero, their energies agreed within 0.13 meV per atom in nine of ten, but about one magnetic run in fifty ended in another state."}, "notes": ["A learned potential took the relaxation's first steps, and DFT finished it. No distortion of lower symmetry was looked for, except any that an order of spins or orbitals brings, so the crystal may be unstable against one.", "The values with spin–orbit coupling rest on a further run, with no atom moved. All the others leave it out.", "The hull is built from a list of measured and predicted phases of these elements, in the same method. Most of those were relaxed by a learned potential and then loosely by DFT, which in a few left the potential's cell as it was.", "In our tests the cohesive energies of 22 transition metals missed by 0.4 eV per atom on average, and a compound carries its elements' errors in proportion.", "The states at the Fermi level are averaged over about 0.1 eV.", "A label such as Ta1 counts that element's sites, in the structure's order.", "The formation energy is relative to ω-Zr (lower in r²SCAN than its usual form), bcc Ta and bcc W.", "Our list of phases has no other structure of this formula, so none was compared."], "structure": {"cell": {"a": 6.638, "b": 9.356, "c": 9.337}, "sites": [["Zr", "2a", 0, 0, 0], ["Ta", "2c", 0.5, 0, 0.5], ["Ta", "2d", 0, 0, 0.5], ["Ta", "4e", 0.25, 0.25, 0], ["Ta", "4f", 0.25, 0.25, 0.5], ["Ta", "8n", 0, 0.2468, 0.2516], ["Ta", "8o", 0.259, 0, 0.2495], ["W", "2b", 0.5, 0, 0]], "relaxed_in": "r²SCAN", "before_relaxation": {"source": "a calculated one from the Alexandria database", "space_group": "Cmmm", "cell": {"a": 6.68, "b": 9.383, "c": 9.386}, "sites": [["Zr", "2a", 0, 0, 0], ["Ta", "2c", 0.5, 0, 0.5], ["Ta", "2d", 0, 0, 0.5], ["Ta", "4e", 0.25, 0.25, 0], ["Ta", "4f", 0.25, 0.25, 0.5], ["Ta", "8n", 0, 0.2471, 0.2518], ["Ta", "8o", 0.259, 0, 0.2497], ["W", "2b", 0.5, 0, 0]]}}, "values": {"formation_energy_eV_per_atom": 0.032, "energy_above_hull_meV_per_atom": 54, "cohesive_energy_eV_per_atom": 7.78, "band_gap_eV": 0.0, "states_at_fermi_level_per_eV_per_atom": 1.26, "unenhanced_sommerfeld_coefficient_mJ_per_K2_per_mol_of_atoms": 2.98, "density_g_per_cm3": 16.08, "volume_Å3_per_atom": 18.12, "magnetic_order": "none", "formation_energy_with_spin_orbit_eV_per_atom": 0.031, "band_gap_with_spin_orbit_eV": 0.0, "states_at_fermi_level_with_spin_orbit_per_eV_per_atom": 1.29, "dimensions_of_bonding": 3, "is_polar": false, "nearest_neighbours_Å": {"Ta–Ta": 2.83, "Ta–W": 2.83, "Zr–Ta": 2.87}, "neighbours": {"Zr": "12 Ta (4 at 2.87, 4 at 2.90 and 4 at 3.29 Å) and 2 W at 3.32 Å", "Ta1, Ta2 and Ta4": "14 Ta (8 at 2.83 to 2.90 and 6 at 3.27 to 3.32 Å)", "Ta3": "2 Zr at 2.87 Å, 2 W at 2.87 Å and 10 Ta (4 at 2.88, 4 at 3.30 and 2 at 3.32 Å)", "Ta5": "12 Ta (8 at 2.85 to 2.88 and 4 at 3.27 to 3.32 Å), 1 Zr at 3.29 Å and 1 W at 3.34 Å", "Ta6": "1 W at 2.83 Å, 12 Ta at 2.83 to 3.44 Å and 1 Zr at 2.90 Å", "W": "12 Ta (4 at 2.83, 4 at 2.87 and 4 at 3.34 Å) and 2 Zr at 3.32 Å"}, "lowest_mixture_of_other_formulas": [{"formula": "Ta", "space_group": "P-42_1m", "share_of_atoms": 0.688, "formation_energy_eV_per_atom": -0.01, "lies_below_the_elements_reference": true, "structure_is_from": "the Materials Project"}, {"formula": "Ta3W", "space_group": "Immm", "share_of_atoms": 0.25, "formation_energy_eV_per_atom": -0.064, "structure_is_from": "Alexandria"}, {"formula": "Zr", "share_of_atoms": 0.062}], "energy_above_that_mixture_meV_per_atom": 54}, "notes_on_the_results": {"notes": ["No lower state came from starting with parallel or opposed spins."]}, "run_times": {"relaxation_and_ground_state": ["The learned potential PET-MAD, first guess at the structure, which DFT may not use (16 atoms): 10 s on 4 vCPUs (AMD EPYC).", "r²SCAN single point, 2 runs (16 atoms): 21 s (108 k-points, light settings) and 29 s (32 k-points, spin-polarised) on 4 vCPUs (Intel Xeon).", "r²SCAN single point, 12 runs (16 atoms): from 10 s (108 k-points, spin-polarised, light settings) to 24 s (768 k-points) on 16 vCPUs, summing to 3.2 min.", "r²SCAN relaxation, 2 runs (16 atoms, 5 steps): 14 s (144 k-points) and 53 s (768 k-points) on 16 vCPUs (Intel Xeon).", "r²SCAN single point with band energies (16 atoms, 144 k-points, bands at 140 k-points): 52 s on 16 vCPUs (AMD EPYC).", "r²SCAN single point with density of states (16 atoms, 75 k-points, 600-point k-mesh for the density of states): 19 s on 16 vCPUs (Intel Xeon).", "r²SCAN+SOC single point with density of states (16 atoms, 75 k-points, 600-point k-mesh for the density of states): 55 s on 16 vCPUs (Intel Xeon).", "Together these used 1.8 vCPU-hours."]}}